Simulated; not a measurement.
{"formula": "GaCr3HfSe8", "space_group": "R3m", "property": "phonon spectrum", "method": {"name": "harmonic phonons by finite displacements in r²SCAN", "program": "The DFT code for the forces and phonopy 4.13 for the interpolation, with our own scripts for the force constants and sums", "known_error": "In our tests of r²SCAN on magnetic insulators, mostly with a U, the highest optical frequency at Γ, without any longitudinal shift, was typically 1% from the measured one and at worst 35% (17 crystals), and the entropy, which lacks the spins' part, up to 22% too low (4)."}, "notes": ["The force constants are from frozen waves at 4 distinct wavevectors, on a superlattice that is at least 14 Å across.", "The LO–TO splitting is from Born charges and ε∞ found by perturbation theory with PBEsol+U, on the crystal as relaxed in PBEsol+U, with a U of 2.8 eV on Cr, so the longitudinal modes and the highest frequency are less sure than the rest.", "The optical frequencies at Γ are without the shift of the longitudinal modes.", "The sums over the modes are given whether or not the crystal survives to each temperature, and leave out anharmonicity, thermal expansion and the spins' part.", "An instability between the calculated wavevectors could be missed, as could a weak one to a uniform strain.", "The Debye temperature is that of a Debye spectrum with the same mean frequency, and can lie far from the usual one, which rests on the sound waves.", "The dispersion's lines are in the reciprocal axes of the conventional cell, and run from Γ up to the wave that doubles the primitive cell. A point with * is interpolated, which is least sure for the lowest branches, and can make a real mode imaginary. At ζ = 0 the longitudinal modes have their shift for that direction.", "Wavevectors q are in the reciprocal axes of the conventional cell.", "The values leave out spin–orbit coupling.", "The remaining notes are on the crystal's structure and ground state.", "With spin–orbit coupling a gap in r²SCAN is usually too narrow, so it needn't be nearer the real one than the gap without.", "r²SCAN can choose the wrong magnetic order, or give one to a crystal that really has none."], "caution": "The crystal's structure or ground state is in some doubt; see the notes after the results.", "structure": {"cell": {"a": 7.465, "c": 18.258}, "sites": [["Ga", "3a", 0, 0, 0], ["Cr", "9b", 0.1586, 0.8414, 0.4594], ["Hf", "3a", 0, 0, 0.6058], ["Se", "3a", 0, 0, 0.3826], ["Se", "3a", 0, 0, 0.8662], ["Se", "9b", 0.1557, 0.8443, 0.7123], ["Se", "9b", 0.1647, 0.8353, 0.2012]], "relaxed_in": "r²SCAN", "starting_structure": "a guess, made by putting other elements into another crystal's structure, and relaxing or resizing it with learned potentials"}, "values": {"has_imaginary_modes": false, "highest_frequency_cm-1": 286, "optical_frequencies_at_gamma_cm-1": [69, 69, 89, 90, 101, 101, 118, 118, 128, 130, 130, 135, 140, 140, 156, 156, 157, 175, 175, 185, 205, 205, 214, 223, 226, 226, 231, 234, 234, 236, 249, 249, 273, 282, 282, 285], "highest_longitudinal_frequency_at_gamma_cm-1": 286, "frequencies_at_zone_boundary_cm-1": {"q = (1/2, 0, 1/2)": [42, 43, 70, 72, 77, 79, 96, 97, 102, 114, 118, 123, 138, 142, 145, 147, 147, 152, 158, 159, 168, 172, 178, 194, 202, 208, 223, 224, 230, 232, 238, 241, 244, 246, 255, 266, 267, 278, 285], "q = (0, 0, 3/2)": [47, 47, 57, 57, 86, 89, 98, 106, 106, 119, 119, 119, 138, 138, 139, 146, 146, 160, 160, 160, 166, 166, 175, 204, 207, 207, 225, 225, 226, 235, 235, 236, 246, 246, 250, 269, 269, 272, 282], "q = (0, 1/2, 1)": [51, 54, 67, 75, 79, 88, 97, 110, 114, 117, 118, 121, 128, 130, 142, 144, 148, 156, 160, 165, 166, 172, 176, 193, 203, 211, 223, 224, 230, 230, 237, 241, 245, 245, 256, 261, 269, 271, 277]}, "dispersion_cm-1": {"(ζ, 0, 0)": {"ζ = 0": [0, 0, 0, 69, 71, 89, 90, 101, 101, 119, 119, 128, 130, 130, 135, 140, 140, 156, 156, 157, 175, 175, 185, 205, 205, 214, 223, 226, 226, 231, 234, 234, 236, 249, 261, 273, 281, 282, 285], "ζ = 3/4*": [42, 51, 64, 71, 76, 87, 92, 102, 108, 113, 114, 127, 136, 136, 141, 147, 149, 153, 160, 160, 168, 169, 178, 199, 204, 207, 225, 226, 231, 232, 234, 238, 241, 245, 256, 268, 271, 274, 280], "ζ = 3/2": [51, 54, 67, 75, 79, 88, 97, 110, 114, 117, 118, 121, 128, 130, 142, 144, 148, 156, 160, 165, 166, 172, 176, 193, 203, 211, 223, 224, 230, 230, 237, 241, 245, 245, 256, 261, 269, 271, 277]}, "(ζ, ζ, 0)": {"ζ = 0": [0, 0, 0, 69, 71, 89, 90, 101, 101, 119, 119, 128, 130, 130, 135, 140, 140, 156, 156, 157, 175, 175, 185, 205, 205, 214, 223, 226, 226, 231, 234, 234, 236, 249, 261, 273, 281, 282, 285], "ζ = 1/3*": [48, 61, 62, 75, 86, 89, 95, 98, 103, 106, 118, 128, 135, 139, 142, 147, 148, 155, 156, 161, 168, 172, 176, 193, 203, 208, 222, 225, 230, 233, 237, 240, 244, 249, 256, 262, 267, 276, 277], "ζ = 1/2": [51, 54, 67, 75, 79, 88, 97, 110, 114, 117, 118, 121, 128, 130, 142, 144, 148, 156, 160, 165, 166, 172, 176, 193, 203, 211, 223, 224, 230, 230, 237, 241, 245, 245, 256, 261, 269, 271, 277]}, "(0, 0, ζ)": {"ζ = 0": [0, 0, 0, 69, 69, 90, 90, 101, 101, 119, 119, 128, 130, 130, 135, 140, 140, 156, 156, 161, 175, 175, 187, 205, 205, 215, 224, 226, 226, 231, 234, 234, 245, 249, 249, 275, 281, 281, 286], "ζ = 3/4*": [28, 28, 56, 66, 66, 88, 95, 103, 103, 118, 118, 126, 135, 135, 137, 142, 142, 159, 159, 160, 171, 171, 183, 206, 206, 207, 225, 225, 229, 232, 234, 234, 247, 247, 248, 274, 276, 276, 283], "ζ = 3/2": [47, 47, 57, 57, 86, 89, 98, 106, 106, 119, 119, 119, 138, 138, 139, 146, 146, 160, 160, 160, 166, 166, 175, 204, 207, 207, 225, 225, 226, 235, 235, 236, 246, 246, 250, 269, 269, 272, 282]}}, "density_of_states": {"bin_width_cm-1": 20, "percent_of_modes": [0, 1, 4, 6, 7, 9, 8, 13, 10, 2, 6, 15, 8, 9, 1]}, "mean_frequency_cm-1": 169, "mean_frequency_by_element_cm-1": {"Ga": 167, "Cr": 218, "Hf": 116, "Se": 157}, "debye_temperature_of_the_mean_frequency_K": 323, "widest_gap_cm-1": 7, "branch_groups": [{"branches": 26, "range_cm-1": [0, 215], "kinetic_energy_percent": {"Se": 74, "Hf": 10}}, {"branches": 13, "range_cm-1": [222, 286], "kinetic_energy_percent": {"Cr": 50, "Se": 36, "Ga": 11}}], "zero_point_energy_meV_per_atom": 31.3, "vibrational_free_energy_meV_per_atom": {"50 K": 31, "100 K": 27, "200 K": 8, "298 K": -22, "600 K": -156, "1000 K": -393}, "vibrational_entropy_J_per_K_mol_atoms": {"50 K": 3.5, "100 K": 11.2, "200 K": 24.4, "298 K": 33.5, "600 K": 50.4, "1000 K": 63.0}, "isochoric_heat_capacity_J_per_K_mol_atoms": {"50 K": 6.9, "100 K": 15.6, "200 K": 21.8, "298 K": 23.4, "600 K": 24.6, "1000 K": 24.8}, "isochoric_specific_heat_at_298_K_J_per_g_K": 0.294, "mean_on_site_force_constant_N_per_m": {"Ga": 132, "Cr": 159, "Hf": 196, "Se": 130}, "rms_displacement_along_one_axis_at_298_K_Å": {"Ga": 0.089, "Cr": 0.086, "Hf": 0.094, "Se": 0.089}, "rms_displacement_along_one_axis_at_0_K_Å": {"Ga": 0.042, "Cr": 0.043, "Hf": 0.034, "Se": 0.041}, "rms_displacement_by_axis_at_298_K_Å": {"Ga": {"c": 0.088, "perpendicular to c": 0.09}, "Cr": {"c": 0.088, "perpendicular to c": 0.085}, "Hf": {"c": 0.082, "perpendicular to c": 0.099}, "Se": {"c": 0.09, "perpendicular to c": 0.088}}}, "ground_state": {"method": "r²SCAN", "program": "dft", "energy_above_hull_meV_per_atom": 8, "magnetic_order": "antiferromagnetic"}, "notes_on_the_results": {"notes": ["The zone's boundary is listed only where a wave doubles the cell. The softest mode there has 48% of its kinetic energy on Se and 42% on Hf, and moves the atoms mostly perpendicular to c. Hf moves furthest.", "The forces are those of its calculated antiferromagnetic order at 0 K.", "The remaining notes are on the crystal's structure and ground state.", "The ground state's band edges weren't searched for again with spin–orbit coupling, so its gap with that may be too wide.", "Without a U, the gap in r²SCAN of a compound with moments on an open d shell can be several times too narrow."]}, "run_times": {"this_property": ["r²SCAN single point, 77 runs (spin-polarised): from 31 s (26 atoms, 108 k-points) to 5.0 min (52 atoms, 54 k-points) on 16 vCPUs (AMD EPYC), summing to 3.3 h.", "PBEsol+U single point, 6 runs (26 atoms, 25 k-points, spin-polarised): 25 to 80 s each on 4 vCPUs (AMD EPYC), summing to 4.7 min.", "PBEsol+U single point, 2 runs (26 atoms, spin-polarised): 18 s (108 k-points) and 22 s (128 k-points) on 16 vCPUs (AMD EPYC).", "PBEsol+U search for the lowest filling of the orbitals (26 atoms, 4 k-points, spin-polarised, light settings): 13 s on 4 vCPUs (AMD EPYC).", "PBEsol+U relaxation (26 atoms, 32 k-points, spin-polarised, 6 steps): 29 s on 16 vCPUs (AMD EPYC).", "PBEsol+U single point with band energies, 2 runs (26 atoms, 108 k-points, spin-polarised): 36 s (bands at 3 k-points) and 57 s (bands at 39 k-points) on 16 vCPUs (AMD EPYC).", "PBEsol+U DFPT permittivity and Born charges with their ground state (26 atoms, 108 k-points, further k-points of its own for the field's response, spin-polarised): 13 min on 16 vCPUs (AMD EPYC).", "phonopy, phonon spectrum and thermal properties from given force constants (13 atoms): 2 s on 4 vCPUs (AMD EPYC).", "phonopy, phonon density of states from given force constants (13 atoms): 2 s on 4 vCPUs (AMD EPYC).", "phonopy, phonon dispersion from given force constants (13 atoms): 2 s on 4 vCPUs (AMD EPYC).", "Together these used 58 vCPU-hours."]}}